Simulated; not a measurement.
{"formula": "BiScO3", "space_group": "R3c", "property": "point defect", "of": {"defect": "Pb on Bi's site"}, "method": {"name": "HSE06 supercell at one k-point, with the atoms held where r²SCAN left them after a search in PBEsol, and corrected for its size", "program": "VASP 6.6.1, with our DFT code for the band gap and the permittivities, and pydefect 0.10.1 for the correction"}, "notes": ["Charges from +1 to −1 were calculated, in a supercell of 60 atoms whose images lie 10.0 Å apart. There, at one mean-value k-point, away from Γ, VASP relaxed nine defect structures with PBEsol, and then, with r²SCAN, the best at each charge that the defect held. A relaxation stops, often at its first step in the second functional, once it is predicted to gain under 4 meV more in the first or 8 meV in the second, and that gain is counted. One that runs out of steps may have up to 50 meV left. The size correction (after Kumagai and Oba) uses a static permittivity of 26 to 40 by axis.", "Spin–orbit coupling is left out, and could move a level in the 6p shell of Pb by half an eV or more, though hardly one in its 6s shell.", "Only the nearest neighbours are listed, so longer bonds may be left out.", "In such a compound of Bi, HSE06's gap may be too wide as well as too narrow, and the levels' depths err with it.", "The remaining notes are on the crystal's structure and ground state.", "With spin–orbit coupling a gap in r²SCAN is usually too narrow, so it needn't be nearer the real one than the gap without."], "caution": "Some of these results are doubtful; see the notes after them.", "structure": {"cell": {"a": 5.756, "c": 14.423}, "sites": [["Bi", "6a", 0, 0, 0], ["Sc", "6a", 0, 0, 0.2148], ["O", "18b", 0.1013, 0.359, 0.2772]], "relaxed_in": "r²SCAN", "starting_structure": "a calculated one from the Materials Project"}, "values": {"host_band_gap_eV": 4.29, "stable_charges": [1, -1], "transition_levels": [{"charges": "+1/-1", "above_valence_band_eV": 1.23, "below_conduction_band_eV": 3.06}]}, "ground_state": {"method": "r²SCAN", "program": "our DFT code", "energy_above_hull_meV_per_atom": 27, "magnetic_order": "none"}, "notes_on_the_results": {"notes": ["VASP then ran HSE06 on four of the defect's structures and on the perfect cell, with the atoms held. Those are the states that were stable in r²SCAN or might become so, and the hybrid hasn't tested any other charge. The valence-band top is the perfect cell's highest level, moved by r²SCAN's step from its k-point to the true top, and the gap of 4.3 eV is HSE06's by our DFT code. These values leave out spin–orbit coupling, which narrows the ground state's gap by 0.46 eV.", "As the Fermi level rises through the gap, the defect's charge goes from +1 to −1. (+1/−1) lies 1.23 eV above the valence-band top and 3.06 eV below the conduction-band bottom. It takes more than one electron at once (negative U), and there the charge 0 lies 0.30 eV higher.", "Counting from the valence-band top, the study from r²SCAN's energies, in the same gap, has (+1/−1) at 1.22 eV.", "At a charge of −1, it has 6 O at 2.52 to 2.60 Å, where Bi had 6 O at 2.26 to 2.56 Å. At a charge of +1, it has 6 O at 2.24 to 2.27 Å, where Bi had 6 O at 2.26 to 2.56 Å.", "Another form of this crystal is 2 meV per atom lower, so this one may be unstable to a distortion that this supercell can't hold.", "The remaining notes are on the crystal's structure and ground state.", "Without spin–orbit coupling, a wide gap in r²SCAN of an oxide of Bi is typically within about 10% of the measured edge of absorption."], "on_the_method": {"known_error": "Only two deep acceptors' levels were checked, which were 0.06 and 0.13 eV deeper than measured."}}, "run_times": {"this_property": ["Our DFT code, r²SCAN single point (10 atoms, 4×4×4 k-mesh): 10 s on 4 vCPUs (Intel Xeon).", "Our DFT code, HSE06 single point with band energies (10 atoms, 50 k-points, bands at 4 k-points): 23 s on 16 vCPUs (AMD EPYC).", "Our DFT code, r²SCAN single point with band energies (10 atoms, 5×5×5 k-mesh, bands at 4 k-points): 6 s on 4 vCPUs (AMD EPYC 9R45).", "Our DFT code, r²SCAN DFPT Γ-point phonons, permittivity and Born charges with their ground state (10 atoms, 4×4×4 k-mesh, further k-points of its own for the field's response): 18 s on 16 vCPUs (AMD EPYC).", "pydefect, finite-size charge corrections, 16 runs: 2 to 3 s each on 4 vCPUs, summing to 36 s.", "Its runs, timed or not, include those on the perfect crystal, and the semilocal search for the defect's structures."]}}